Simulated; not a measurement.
{"formula": "RhCuAuIn", "space_group": "Pmmm", "property": "band gap", "method": {"name": "HSE06, without phonons or spin–orbit coupling", "program": "dft", "known_error": "In our tests HSE06 closed several narrow gaps, of up to 0.3 eV, and an optical one of 0.75 eV. A zero can also be false where the real crystal has a lower symmetry."}, "values": {"band_gap_eV": 0.0, "band_gap_with_spin_orbit_eV": null}, "structure": {"cell": {"a": 3.808, "b": 3.895, "c": 4.21}, "sites": [["Rh", "1a", 0, 0, 0], ["Cu", "1d", 0.5, 0, 0.5], ["Au", "1g", 0, 0.5, 0.5], ["In", "1f", 0.5, 0.5, 0]], "relaxed_in": "r²SCAN", "starting_structure": "a calculated one from the Alexandria database"}, "ground_state": {"method": "r²SCAN", "program": "dft", "energy_above_hull_meV_per_atom": 43, "band_gap_eV": 0.0, "band_gap_with_spin_orbit_eV": 0.0, "magnetic_order": "none"}, "notes_on_the_results": {"notes": ["HSE06 with spin–orbit coupling wasn't run, since so plain a metal would have no gap with it either."]}, "run_times": {"this_property": ["HSE06 single point with band energies (4 atoms, 250 k-points, bands at 6 k-points): 7 s on 16 vCPUs (AMD EPYC)."]}}